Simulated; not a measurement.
{"formula": "ZnTe", "space_group": "P6_3mc", "property": "point defect", "of": {"defect": "Sb on Te's site"}, "method": {"name": "HSE06 supercell at one k-point, with the atoms held where r²SCAN+rVV10 left them after a search in PBEsol, and corrected for its size", "program": "VASP 6.6.1, with our DFT code for the band gap and the permittivities, and pydefect 0.10.1 for the correction", "known_error": "Only two deep acceptors' levels were checked, which were 0.06 and 0.13 eV deeper than measured."}, "notes": ["Charges from +3 to −1 were calculated, in a supercell of 48 atoms whose images lie 11.1 Å apart. There, at one mean-value k-point, away from Γ, VASP relaxed 16 defect structures with PBEsol, and then, with r²SCAN+rVV10, the best at each charge that the defect held. A relaxation stops, often at its first step in the second functional, once it is predicted to gain under 4 meV more in the first or 8 meV in the second, and that gain is counted. One that runs out of steps may have up to 50 meV left. The size correction (after Kumagai and Oba) uses a static permittivity of 9.8 to 10.3 by axis.", "Only the nearest neighbours are listed, so longer bonds may be left out.", "The remaining notes are on the crystal's structure and ground state.", "A real form can lie above another if it is made at high pressure or temperature. DFT can also misrank two forms, as r²SCAN puts rutile above anatase, and hcp Co above bcc.", "The gap in r²SCAN+rVV10 is typically 20 to 30% too narrow, by our tests.", "With spin–orbit coupling a gap in r²SCAN+rVV10 is usually too narrow, so it needn't be nearer the real one than the gap without."], "caution": "Some of these results are doubtful; see the notes after them.", "structure": {"cell": {"a": 4.288, "c": 7.065}, "sites": [["Zn", "2b", "1/3", "2/3", 0], ["Te", "2b", "1/3", "2/3", 0.3732]], "relaxed_in": "r²SCAN+rVV10", "starting_structure": "a measured one from the Crystallography Open Database"}, "values": {"host_band_gap_eV": 2.34, "stable_charges": [0, -1], "transition_levels": [{"charges": "0/-1", "above_valence_band_eV": null, "below_conduction_band_eV": null}]}, "ground_state": {"method": "r²SCAN+rVV10", "program": "our DFT code", "energy_above_hull_meV_per_atom": 6, "magnetic_order": "none"}, "notes_on_the_results": {"notes": ["VASP then ran HSE06 on three of the defect's structures and on the perfect cell, with the atoms held. Those are the states that were stable in r²SCAN or might become so, and the hybrid hasn't tested any other charge. The valence-band top is the perfect cell's highest level, moved by r²SCAN's step from its k-point to the true top, and the gap of 2.3 eV is HSE06's by our DFT code. These values leave out spin–orbit coupling, which narrows the ground state's gap by 0.28 eV.", "A carrier is widely spread in the hybrid. In so small a cell its exchange with itself and the size correction then make its level too deep, so that isn't settled. In our tests such acceptors came out 0.15 to 0.35 eV deeper than measured.", "As the Fermi level rises through the gap, the defect's charge goes from 0 to −1. (0/−1) isn't settled, and came out 0.32 eV above the valence-band top and 2.03 eV below the conduction-band bottom. No positive state was found to be stable in the gap (though the crossing (+1/0) lies only 0.11 eV inside the valence band).", "Counting from the valence-band top, the study from r²SCAN+rVV10's energies, in the same gap, has (0/−1) at 0.15 eV.", "At a charge of −1, it has 4 Zn at 2.55 Å, where Te had 4 Zn at 2.63 Å. At a charge of 0, with one unpaired electron, it has 4 Zn at 2.56 to 2.64 Å, where Te had 4 Zn at 2.63 Å.", "At a charge of 0 a carrier has a wide orbital, which in so small a cell gains up to 0.10 eV too much by exchange with itself, so it may be bound that much less.", "The remaining notes are on the crystal's structure and ground state.", "The crystal lies 6 meV per atom above another structure of this formula, a measured one (COD 1540181) in space group F-43m."]}, "run_times": {"this_property": ["Our DFT code, r²SCAN single point, 2 runs (4 atoms): 5 s (108 k-points) and 8 s (486 k-points) on 4 vCPUs (AMD EPYC).", "Our DFT code, r²SCAN single point with band energies, 3 runs (4 atoms): from 5 s (108 k-points, bands at 3 k-points) to 9 s (108 k-points, bands at 64 k-points) on 4 vCPUs (AMD EPYC), summing to 21 s.", "Our DFT code, HSE06 single point with band energies (4 atoms, 108 k-points, bands at 2 k-points): 36 s on 16 vCPUs (AMD EPYC).", "Our DFT code, r²SCAN DFPT Γ-point phonons, permittivity and Born charges with their ground state (4 atoms, 196 k-points, 600-point k-mesh for the density and further k-points of its own for the field's response): 79 s on 4 vCPUs (AMD EPYC).", "pydefect, finite-size charge corrections, 22 runs: 2 to 3 s each on 4 vCPUs (AMD EPYC), summing to 52 s.", "Its runs, timed or not, include those on the perfect crystal, and the semilocal search for the defect's structures."]}}